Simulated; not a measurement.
{"formula": "Ag2GaSe2S", "space_group": "Cc", "property": "orbital make-up of the electronic states", "method": {"name": "r²SCAN, with Löwdin's projections of the states", "program": "our DFT code", "known_error": "In our tests on 61 crystals, our DFT code and VASP agreed within 0.05 eV on a centre and 1 point on a share nine times in ten, but another choice of orbitals often changes a share by 10 to 60% of itself, and typically moves a centre by 0.1 eV, or by 0.3 for an early metal's d and 0.7 for a metal's p."}, "notes": ["Our DFT code projects the states on free atoms' orbitals, made orthogonal by Löwdin's method, and our own script averages over energy, so counts and shares are approximate.", "A shell's centre is the mean energy of the middle 80% of its filled states, over all its element's atoms, and its marks are the means around their 10% and 90% points. Its count includes its share of the bonds, so a formally empty shell has one too.", "Energies are from the Fermi level, and states are counted down to −12 eV, or −17 for Ga 4s, Ga 4p, Se 4p and S 3p. A shell may have gaps between its marks, so its centre is a mean and needn't be a level. Weight in a distant band can pull a mark far out, and the centre too.", "Densities of states are of both spins, and are converged to about 5%, except beside narrow peaks and in dips. Those at the Fermi level are averaged over about 0.1 eV, so beside a steep edge they take in its tail.", "The rest of the states lies in shells that aren't named, such as most elements' outer s, or in no orbital, as between the atoms. Most metals' empty p shells aren't projected on, so their neighbours' counts and shares take in part of that weight.", "These states are calculated without spin–orbit coupling, which would split Se 4p."], "values": {"filled_shells": {"Ag 4d": {"electrons_per_atom": 9.7, "centre_eV": -3.52, "lower_mark_eV": -4.6, "upper_mark_eV": -1.5}, "Ga 4s": {"electrons_per_atom": 1.0, "centre_eV": -7.55, "lower_mark_eV": -13.6, "upper_mark_eV": -4.0}, "Ga 4p": {"electrons_per_atom": 1.7, "centre_eV": null, "lower_mark_eV": null, "upper_mark_eV": -1.6}, "Se 4p": {"electrons_per_atom": 4.6, "centre_eV": -2.7, "lower_mark_eV": -5.2, "upper_mark_eV": -0.5}, "S 3p": {"electrons_per_atom": 4.8, "centre_eV": -2.99, "lower_mark_eV": -5.3, "upper_mark_eV": -0.5}}, "states_at_the_fermi_level_per_eV_per_atom": 0.61, "mean_states_per_eV_per_atom_in_ranges_from_the_fermi_level": {"−1.5 to 0 eV": 0.76, "−0.3 to 0 eV": 0.55, "0 to 0.3 eV": 0.49, "0 to 1.5 eV": 0.11}, "shares_at_the_fermi_level_percent": {"Se 4p": 48, "Ag 4d": 25, "S 3p": 23, "Ga 4p": 1, "the rest": 3}, "states_at_the_fermi_level_per_eV_per_atom_of_its_element": {"Ag 4d": 0.45, "Ga 4s": 0.007, "Ga 4p": 0.04, "Se 4p": 0.87, "S 3p": 0.84}}, "structure": {"cell": {"a": 7.04, "b": 12.488, "c": 6.961, "beta": 108.82}, "sites": [["Ag", "4a", 0, 0.0794, 0], ["Ag", "4a", 0.0125, 0.2458, 0.5153], ["Ga", "4a", 0.0356, 0.4198, 0.0234], ["Se", "4a", 0.401, 0.0742, 0.1524], ["Se", "4a", 0.4018, 0.2397, 0.6253], ["S", "4a", 0.374, 0.4171, 0.1255]], "relaxed_in": "r²SCAN", "starting_structure": "a calculated one from the Open Quantum Materials Database"}, "ground_state": {"method": "r²SCAN", "program": "our DFT code", "energy_above_hull_meV_per_atom": 78, "magnetic_order": "none"}, "notes_on_the_results": {"notes": ["Part of Ga 4p lies far down, among the s bands, which pull its lower mark down to −12.9 eV, and can pull its centre too, which comes out at −5.95 eV, so neither is given as a value.", "Within 1.5 eV of the Fermi level the density of states, per eV and atom and averaged over about 0.1 eV, is highest (0.95) at −1.05 eV. It stays above half of that from −2.38 to +0.18 eV, which reaches beyond those 1.5 eV. Unaveraged, it is under 0.002, as in a gap or a very light band, from about +0.48 to +1.68 eV."]}, "run_times": {"this_property": ["Our DFT code, r²SCAN single point with density of states (12 atoms, 6×6×6 k-mesh, 1,210-point k-mesh for the density of states): 1.7 min on 16 vCPUs (AMD EPYC)."]}}